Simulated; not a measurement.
{"formula": "Sr2ScTaO6", "space_group": "P2_1/c", "property": "point defect", "of": {"defect": "W on Ta's site"}, "method": {"name": "HSE06 supercell at one k-point, with the atoms held where r²SCAN left them after a search in PBEsol, and corrected for its size", "program": "VASP 6.6.1, with our DFT code for the band gap and the permittivities, and pydefect 0.10.1 for the correction"}, "notes": ["Charges from +1 to −3 were calculated, in a supercell of 80 atoms whose images lie 11.4 Å apart. There, at one mean-value k-point, away from Γ, VASP relaxed 20 defect structures with PBEsol, and then, with r²SCAN, the best at each charge that the defect held. A relaxation stops, often at its first step in the second functional, once it is predicted to gain under 4 meV more in the first or 8 meV in the second, and that gain is counted. One that runs out of steps may have up to 50 meV left. The size correction (after Kumagai and Oba) uses a static permittivity of 30 to 36 by axis.", "Each charge's spin was chosen at a k-point that splits degenerate levels, and in PBEsol unless another came close there, so a higher one may be the true one. Only the nearest neighbours are listed, so longer bonds may be left out.", "In such a compound of Ta, HSE06's gap may be too wide as well as too narrow, and the levels' depths err with it.", "The remaining notes are on the crystal's structure and ground state.", "In a wide-gap oxide of Ti, V, Nb, Ta, Mo or W, the gap in r²SCAN is typically 0 to 15% below the measured edge of absorption, by our tests."], "caution": "Some of these results are doubtful; see the notes after them.", "structure": {"cell": {"a": 5.703, "b": 5.704, "c": 9.862, "beta": 125.28}, "sites": [["Sr", "4e", 0.2539, 0.0201, 0.7499], ["Sc", "2a", 0, 0, 0], ["Ta", "2d", 0.5, 0, 0.5], ["O", "4e", 0.197, 0.0098, 0.2569], ["O", "4e", 0.2619, 0.7173, 0.0309], ["O", "4e", 0.3153, 0.2299, 0.0316]], "relaxed_in": "r²SCAN", "starting_structure": "a calculated one from the Materials Project"}, "values": {"host_band_gap_eV": 5.09, "stable_charges": [1, 0, -1, -2], "transition_levels": [{"charges": "+1/0", "above_valence_band_eV": 3.79, "below_conduction_band_eV": 1.3}, {"charges": "0/-1", "above_valence_band_eV": 4.3, "below_conduction_band_eV": 0.8}, {"charges": "-1/-2", "above_valence_band_eV": 4.85, "below_conduction_band_eV": 0.24}]}, "ground_state": {"method": "r²SCAN", "program": "our DFT code", "energy_above_hull_meV_per_atom": 0, "magnetic_order": "none"}, "notes_on_the_results": {"notes": ["VASP then ran HSE06 on five of the defect's structures and on the perfect cell, with the atoms held. Those are the states that were stable in r²SCAN or might become so, with any other spin that lay lowest in PBEsol but that neither of the two could hold, and the hybrid hasn't tested any other charge. The valence-band top is the perfect cell's highest level, moved by r²SCAN's step from its k-point to the true top, and the gap of 5.1 eV is HSE06's by our DFT code. These values leave out spin–orbit coupling, which narrows the ground state's gap by 0.06 eV.", "As the Fermi level rises through the gap, the defect's charge goes from +1 to 0, then −1, then −2. (+1/0) lies 3.79 eV above the valence-band top and 1.30 eV below the conduction-band bottom. (0/−1) lies 4.30 eV above the valence-band top and 0.80 eV below the conduction-band bottom. (−1/−2) lies 4.85 eV above the valence-band top and 0.24 eV below the conduction-band bottom.", "Counting from the valence-band top, the study from r²SCAN's energies, in the same gap, has (+1/0) at 3.95 eV; (0/−1) at 4.35 eV; (−1/−2) at 4.75 eV.", "At a charge of +1, it has 6 O at 1.93 Å, where Ta had 6 O at 1.99 Å. At a charge of 0, with one unpaired electron and 82% of the atoms' spin on one W, it has 6 O at 1.93 to 2.00 Å, where Ta had 6 O at 1.99 Å. At a charge of −1, with two unpaired electrons and 85% of the atoms' spin on one W, it has 6 O at 2.00 to 2.04 Å, where Ta had 6 O at 1.99 Å. At a charge of −2, with three unpaired electrons and 82% of the atoms' spin on one W, it has 6 O at 2.05 Å, where Ta had 6 O at 1.99 Å.", "In HSE06 some of the charge is in a band at a charge of −3, so that state is left out.", "At a charge of −2, HSE06 leaves a force of 0.7 eV/Å, net of any in the perfect cell, on an atom, so that state might gain up to some tenths of an eV by relaxing.", "Where W has a partly filled d or f shell, its levels are less sure, since its structures and spins come from semilocal functionals, and a hybrid too can misplace such a shell. That near the conduction-band bottom, and at so high a charge, (−1/−2) may not lie in the gap at all, given the error of the correction for the cell's size."], "on_the_method": {"known_error": "Twenty donors' levels were 0.13 eV from measured ones on average, but the eight deeper than 0.1 eV were 0.3 off and the worst 1.2."}}, "run_times": {"this_property": ["Our DFT code, r²SCAN single point (20 atoms, 36 k-points): 6 s on 4 vCPUs (Intel Xeon 6975P-C).", "Our DFT code, HSE06 single point with band energies (20 atoms, 24 k-points, bands at 3 k-points): 56 s on 16 vCPUs (AMD EPYC).", "Our DFT code, r²SCAN single point with band energies (20 atoms, 80 k-points, bands at 4 k-points): 27 s on 4 vCPUs (Intel Xeon).", "Our DFT code, r²SCAN DFPT Γ-point phonons, permittivity and Born charges with their ground state (20 atoms, 36 k-points, further k-points of its own for the field's response): 39 s on 16 vCPUs (AMD EPYC).", "pydefect, finite-size charge corrections, 27 runs: 2 to 3 s each on 4 vCPUs (Intel Xeon), summing to 59 s.", "Its runs, timed or not, include those on the perfect crystal, and the semilocal search for the defect's structures."]}}